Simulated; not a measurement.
{"formula": "PbZrO3", "space_group": "Pbam", "property": "a dopant's or impurity's charge states, levels and formation energy", "of": {"defect": "interstitial B"}, "series": ["Guests between the atoms in PbZrO3 (Pbam)", "B between the atoms in different crystals"], "results": {"r²SCAN": {"method": {"name": "r²SCAN supercell at one k-point, searched from several starting structures in PBEsol, corrected for its size, and set against HSE06's band edges", "program": "VASP 6.6.1 for the supercells and the alignment of the band edges, and our DFT code for the host's permittivities, gap in HSE06 and competing phases, with our own scripts for the search, the relaxations and the size correction", "known_error": "As it's run here, against 10 measured levels of interstitials (all in Si or Ge), this method was 0.08 eV off on average, or 7% of the gap (18% at worst), where guessing mid-gap is 27% off. Any that it didn't find in the gap (2) count as at its edge. That passed our mark. The tests of the method as it's run here weren't blind: the calculation, and our rules for which values count, were refined after results on those cases had been seen, though nothing was fitted to them. Formation energies were checked only for 8 interstitial 3d metals in Si, and were 0.43 eV (16%) from measured ones on average, and mostly too low.", "formation_energies": "They are VASP's, and aren't shifted to our DFT code's, since no repeat in that code gave one. Only one of the host's elements is set by our DFT code's formation energy of the host. VASP's PAW files here are lighter, and on 247 binary compounds such files' formation energies differed from our DFT code's by 2% on average, but by up to 0.6 eV an ion in oxides."}, "values": {"stable_charges": null, "transition_levels": null, "formation_energy_with_fermi_level_at_valence_band_top_eV": null, "formation_energy_with_fermi_level_in_mid_gap_eV": null}}, "HSE06": {"method": {"name": "HSE06 supercell at one k-point, with the atoms relaxed from where r²SCAN left them after a search in PBEsol, and corrected for its size", "program": "Our DFT code, after the semilocal runs in VASP 6.6.1, with our own scripts for the search, the relaxations and the size correction", "known_error": "As it's run here, against 9 measured levels of interstitials (all in Si or Ge), this method was 0.13 eV off on average, or 12% of the gap (28% at worst), where guessing mid-gap is 26% off. Any that it didn't find in the gap (2) count as at its edge. That missed our pass mark, since it lacked over a fifth of the levels. It gave no value for 1 more. The tests of the method as it's run here weren't blind: the calculation, and our rules for which values count, were refined after results on those cases had been seen, though nothing was fitted to them."}, "values": {"stable_charges": null, "transition_levels": null}}, "DD-RSH-CAM": {"method": {"name": "DD-RSH-CAM supercell at one k-point, with the atoms relaxed from where r²SCAN left them after a search in PBEsol, and corrected for its size", "program": "Our DFT code, after the semilocal runs in VASP 6.6.1, with our own scripts for the search, the relaxations and the size correction", "known_error": "As it's run here, against 9 measured levels of interstitials (all in Si or Ge), this method was 0.23 eV off on average, or 20% of the gap (54% at worst), and mostly too high, where guessing mid-gap is 26% off. Any that it didn't find in the gap (2) count as at its edge. That missed our pass mark, since it lacked over a fifth of the levels. It gave no value for 1 more. The tests of the method as it's run here weren't blind: the calculation, and our rules for which values count, were refined after results on those cases had been seen, though nothing was fitted to them."}, "values": {"stable_charges": null, "transition_levels": null}}}, "agreement": "No functional gave this defect settled charges or levels, so there are none to compare.", "explaining_quantities": {"about": "These are for the first supercell, and the charges that came out stable, except those whose energy is only an estimate. Each functional relaxes from the last one's structure, and stops once it's predicted to gain under 8 meV more (16 in r²SCAN, after its first step), so distances may be a few hundredths of an Å off its own minimum, or still the last one's. One k-point can split bonds that should be equal, by as much as 6% for a soft centre in a narrow gap, and so a splitting of that size doesn't show a real distortion. A guest's move off its site may be false too. Orbitals are Kohn–Sham ones at the supercell's one k-point, which misses the band edges, and count from that functional's own valence-band top with no correction for the cell's charge, so they aren't transition levels. The nearest atoms needn't all be bonded.", "host_band_edges_on_r²SCAN's_structure_with_the_mean_potentials_aligned": {"r²SCAN": {"valence_band_top_eV": 0.0, "conduction_band_bottom_eV": 3.27}, "HSE06": {"valence_band_top_eV": -0.44, "conduction_band_bottom_eV": 3.41}}, "r²SCAN": {"moments_and_shares": "within VASP's atomic spheres", "by_charge": {"+3": {"is_settled": false, "nearest_atoms_Å": {"O": [1.38, 1.38, 1.4], "Pb": [2.68]}, "largest_move_of_a_host_atom_Å": 0.96, "the_cell's_moment_μB": 0, "highest_filled_orbital": {"eV": -0.2, "percent_on_the_guest": 0}, "lowest_empty_orbital": {"eV": 3.68, "percent_on_the_guest": 1}}, "+2": {"is_settled": false, "nearest_atoms_Å": {"O": [1.42, 1.42, 1.44], "Pb": [2.43]}, "largest_move_of_a_host_atom_Å": 0.9, "percent_of_the_trapped_carrier_on_the_guest": 11}, "-3": {"is_settled": false, "nearest_atoms_Å": {"O": [1.46], "Pb": [2.26], "Zr": [2.39, 2.42]}, "largest_move_of_a_host_atom_Å": 0.96, "the_cell's_moment_μB": 0, "highest_filled_orbital": {"eV": 2.07, "percent_on_the_guest": 16}, "lowest_empty_orbital": {"eV": 3.63, "percent_on_the_guest": 2}}, "-5": {"is_settled": false, "nearest_atoms_Å": {"O": [1.49, 1.49, 1.52], "Pb": [2.34]}, "largest_move_of_a_host_atom_Å": 1.05, "the_cell's_moment_μB": 0, "highest_filled_orbital": {"eV": 2.46, "percent_on_the_guest": 0}, "lowest_empty_orbital": {"eV": 3.75, "percent_on_the_guest": 0}}}}}, "structure": {"host": {"relaxed_in": "r²SCAN", "relaxed_by": "our DFT code", "cell": {"a": 5.916, "b": 11.826, "c": 8.22}, "sites": [["Pb", "4g", 0.2027, 0.1301, 0], ["Pb", "4h", 0.1936, 0.1242, 0.5], ["Zr", "8i", 0.2397, 0.3762, 0.2504], ["O", "4e", 0, 0, 0.2963], ["O", "4f", 0, 0.5, 0.2687], ["O", "4g", 0.1987, 0.9032, 0], ["O", "4h", 0.2235, 0.8446, 0.5], ["O", "8i", 0.0328, 0.2382, 0.2205]], "starting_structure": "a measured one from the Crystallography Open Database"}, "defect_in_r²SCAN": {"supercell_vectors_Å": [[-5.916, 0.0, 8.22], [5.916, 0.0, 8.22], [0.0, 11.826, 0.0]], "the_16_nearest_atoms_from_the_guest_by_charge_Å": {"+3, not settled": [["O", 0.39, 0.44, 1.25], ["O", 0.39, 0.44, -1.25], ["O", -0.97, -1.01, 0.0], ["Pb", 2.32, -1.35, 0.0], ["Pb", -1.68, 2.16, -0.01], ["Zr", -1.34, -1.05, 2.15], ["Zr", -1.34, -1.05, -2.15], ["O", -2.51, 0.65, 1.95], ["O", -2.52, 0.65, -1.95], ["O", 2.15, 2.46, 0.0], ["Zr", 1.74, 2.03, 2.01], ["Zr", 1.74, 2.03, -2.01], ["O", 0.25, -2.41, 2.38], ["O", 0.25, -2.41, -2.39], ["O", 3.36, 0.57, -1.78], ["O", 3.36, 0.58, 1.78]], "+2, not settled": [["O", 0.17, 0.62, 1.27], ["O", 0.18, 0.61, -1.27], ["O", -1.1, -0.92, -0.01], ["Pb", 2.1, -1.22, -0.01], ["Zr", -1.48, -0.89, 2.15], ["Zr", -1.47, -0.89, -2.16], ["Pb", -1.77, 2.25, -0.01], ["O", 1.99, 2.59, -0.01], ["O", 0.11, -2.27, 2.39], ["O", 0.12, -2.26, -2.41], ["Zr", 1.57, 2.16, 2.01], ["Zr", 1.57, 2.16, -2.02], ["O", -2.66, 0.8, 1.98], ["O", -2.65, 0.81, -1.99], ["O", 3.2, 0.7, 1.75], ["O", 3.21, 0.72, -1.81]], "-3, not settled": [["O", -0.05, 0.05, 1.46], ["Pb", 1.48, -1.34, -1.06], ["Zr", 1.37, 1.63, 1.07], ["Zr", -1.67, -1.39, 1.06], ["Pb", -1.7, 1.54, -0.79], ["O", 0.16, -0.09, -2.89], ["O", -2.19, -1.98, -0.89], ["O", -2.9, 0.31, 1.02], ["O", 1.94, 2.23, -0.92], ["O", -0.23, -2.88, 1.51], ["O", -0.17, 3.03, 1.22], ["O", 3.15, 0.4, 1.04], ["Zr", -1.63, -1.37, -2.74], ["Zr", 1.35, 1.64, -2.84], ["Pb", 1.06, -1.3, 3.34], ["O", -1.68, -1.08, 3.26]], "-5, not settled": [["O", -0.04, -1.22, -0.86], ["O", -1.33, 0.1, 0.67], ["O", 0.06, 1.18, -0.95], ["Pb", 1.76, -0.03, 1.54], ["Zr", -1.92, -0.04, -1.61], ["Zr", -1.28, -0.06, 2.89], ["Pb", -1.56, 2.67, 0.88], ["Pb", -1.28, -2.99, 0.58], ["O", -0.52, -2.0, 2.68], ["Zr", 1.45, 2.8, -1.25], ["O", -2.88, 1.64, -1.11], ["O", -2.86, -1.7, -1.11], ["O", -0.33, 1.86, 2.97], ["Zr", 1.55, -2.92, -1.29], ["O", -1.09, -0.2, -3.41], ["O", 3.01, -1.48, -1.33]]}}}, "notes": {"on all the methods": ["The perfect crystal gains by a distortion that a defect or a carrier set off in another calculation, so it is probably unstable at 0 K. These numbers count from the undistorted form, and a state whose cell has taken up that distortion comes out too low.", "Charges from +3 to −5 were calculated, in a supercell of 80 atoms whose images lie 10.1 Å apart. There, at one mean-value k-point, away from Γ, VASP relaxed 110 defect structures with PBEsol, and then, with r²SCAN, the best at each charge that the defect held. A relaxation stops, often at its first step in the second functional, once it is predicted to gain under 4 meV more in the first or 8 meV in the second (16 after its first step), and that gain is counted. One that runs out of steps may have up to 50 meV left. The size correction (after Kumagai and Oba) uses a static permittivity of 46 to 157 by axis.", "Only its likeliest places were calculated, so a lower one may have been missed.", "A guest that takes a host atom's site, and leaves that atom between the others, can count as this defect too, but the search often misses such forms. The values aren't compared with those of the two as separate defects, which may cost less.", "Every value leaves out spin–orbit coupling, which in r²SCAN narrows the host's gap by 0.29 eV (9%).", "The host was relaxed with its symmetry kept. On a coarser k-mesh that both codes took, VASP's gap with the supercell's PAW files differs from our DFT code's in HSE06 by +0.016 eV (+0.4%), and in DD-RSH-CAM by +0.048 eV (+1.1%). The conduction-band bottom is set by our DFT code's gap, so depths below it from VASP's cells would change by as much against VASP's own.", "DD-RSH-CAM's share of exact exchange comes from the electronic permittivity in r²SCAN, and wasn't made self-consistent. Fitted to the screening in the random-phase approximation on r²SCAN's bands, its inverse range is 1.36 Å⁻¹.", "The search can miss a lower structure. In the quickest 59 settled defects of a random sample, twelve further random starting structures at each charge that they held lowered the least energy at some Fermi level by over 0.1 eV in 8, in r²SCAN's first supercell, and by up to 1.3 eV (26% of that gap). This record's search had no such random structures.", "To scale any error here, 0.1 eV is 2.6% of this crystal's gap in HSE06. The tests and other runs of ours that the methods' notes cite mostly used earlier builds of the programs."], "on r²SCAN": ["The band edges are HSE06's, by our DFT code, 3.9 eV apart, with the top placed by VASP. Aligned by the mean electrostatic potential, HSE06's valence-band top lies 0.45 eV below r²SCAN's, and its conduction-band bottom 0.14 eV above r²SCAN's, whose gap is 3.27 eV with the supercell's settings. Unless it is said below, a deep level stays put while those edges move, so its depth changes by that edge's shift.", "The defect's levels aren't settled, since at a charge of +1 a rearrangement reached the far half of the cell. Started from the same rearrangement, the perfect supercell gains nothing that matters in PBEsol, so the rearrangement is the defect's own, and reaches too far for this cell.", "The study goes on without counting those runs of the defect, so none of the numbers below is settled. As the Fermi level rises through the gap, the defect's charge goes from +3 to +2, then −3, then −5. (+3/+2) lies 3.35 eV above the valence-band top and 0.50 eV below the conduction-band bottom: its electron traps itself on a single Pb (one with 4 O neighbours). That comes from the closed shell's own orbital, counted from the band edge, which avoids the self-interaction that spreads such a carrier. This level moves with that edge, so HSE06's shift is no part of its depth. In our tests an electron that spreads this far over its neighbours came out up to 1 eV deeper than in HSE06, where that charge often wasn't stable. (+2/−3) lies 3.41 eV above the valence-band top and 0.45 eV below the conduction-band bottom. It takes more than one electron at once (negative U), and there the charge +1 lies 0.11 eV higher, 0 lies 0.46 eV higher, −1 lies 0.23 eV higher and −2 lies 0.09 eV higher. (−3/−5) lies 3.65 eV above the valence-band top and 0.21 eV below the conduction-band bottom. It takes more than one electron at once (negative U), and there the charge −4 lies 0.21 eV higher.", "At a charge of +3, it has 3 O at 1.39 Å, and one Pb atom has moved 1.0 Å away from it. At a charge of −3, it has 1 O at 1.46 Å, and one O atom has moved 1.0 Å away from it. At a charge of −5, it has 3 O at 1.49 to 1.52 Å, and 3 O atoms have moved 0.8 to 1.1 Å off their sites. At a charge of +2 the defect has the trapped electron. 37% of its orbital is on one Pb, with 11% on one B and 14% in all on two O nearby. The Pb's 4 bonds to O, of 2.45 to 2.55 Å, change by between −0.03 and +0.35 Å.", "Formation energy, not settled: 1.24 eV with the Fermi level in mid-gap (−4.54 eV at the valence-band top and 3.88 eV at the conduction-band bottom), under the conditions of growth that favour the defect most, with a chemical potential, counted from the element at 0 K, of −3.02 eV for B, in equilibrium with elemental Pb, solid PbO from the Materials Project and solid Pb₈O₃(B₂O₅)(BO₃)₂ from the Materials Project. Where the energy is below zero, the defect would form until it had moved the Fermi level. These energies put the crystal 34 meV per atom above its competing phases of other formulas, so it is taken as level with them, which narrows the chemical potentials' range or fixes them.", "At a charge of −3 the defect can capture a hole from the valence-band top, which frees 3.32 eV. Its luminescence isn't settled, since its levels aren't, so these numbers are only for information. The atoms then move, by 15.8 amu^½ Å in mass-weighted distance, and give 1.06 eV to phonons, so the emission peaks at 2.26 eV. Of that relaxation, 0.31 eV is the correction for the cell's size, mostly for the ions' polarisation beyond it. The motion and its forces are only those within the cell. By the forces that set off that motion, the phonons' mean energy is 37 meV, and so the Huang–Rhys factor is 29. That makes the band 0.47 eV wide at half its height in the cold, and 0.59 eV at 300 K. The two states' parabolas cross 1.2 eV up, which is the classical barrier to capture without light. Any error in HSE06's gap passes into these energies. This capture is at the level (−2/−3), 3.32 eV above the valence-band top and 0.54 eV below the conduction-band bottom. That isn't among the levels above, since the state at a charge of −2 misses being stable by 0.09 eV where it comes nearest. In that state, with one unpaired electron and 74% of the atoms' spin on two Pb, one B and one O, it has 1 O at 1.41 Å, and 3 O atoms have moved 0.6 to 0.8 Å off their sites.", "At a charge of +1, −1, −3, −4 and −5 at least one starting structure didn't settle, or moved atoms too far out for this cell, and is left out. That near the conduction-band bottom, and at so high a charge, (−3/−5) may not lie in the gap at all, given the error of the correction for the cell's size. At a charge of −5 the correction for the cell's size is 0.1 eV. It takes the charge as a point, and hasn't been tested here at so high a charge, so what rests on that state is less sure than usual. The search stops at a charge of −5, though the defect may have room for more electrons. So a level may be missing, and the formation energy too high where the Fermi level is high.", "These further numbers aren't settled. Another state at a charge of +1 isn't counted, since a rearrangement reached the far half of the cell. If it is counted, then by r²SCAN's own states, at +3, +2, +1, 0, −1, −2, −3, −4 and −5, without the trapped one, (+3/+1) lies 0.63 eV below the conduction-band bottom, and (+1/−3) lies 0.37 eV below the conduction-band bottom.", "The chemical potentials rest on energies at 0 K in r²SCAN, by our DFT code, of the elements, the host and any competing phases, each relaxed within its symmetry and searched for lower magnetic states in small cells. Those phases were picked from lists of known and predicted crystals by earlier calculations and learned potentials' estimates, so one may have been missed. Unmeasured cells that seem to be only the host with a little of the guest weren't counted.", "Only the nearest neighbours are listed, so longer bonds may be left out."], "on HSE06": ["The defect's levels aren't settled, since at a charge of +1 a rearrangement reached the far half of the cell. Started from the same rearrangement, the perfect supercell gains nothing that matters in PBEsol, so the rearrangement is the defect's own, and reaches too far for this cell. The study goes on without counting those runs of the defect, so none of the numbers below is settled.", "Our DFT code then relaxed the perfect cell and eleven of the defect's structures in HSE06, on the same lattice. The perfect cell's atoms moved by up to 0.05 Å, which gained 0.08 eV, and the defect's structures were given the same moves beforehand. The valence-band top and the gap of 3.92 eV are HSE06's by our DFT code for the crystal's own cell, whose atoms were relaxed likewise, but on a k-mesh and with its symmetry kept. That widened the gap by 0.07 eV.", "At each structure's end our DFT code searched for a lower electronic state, with the net spin free. The atoms were held in that search, so it can miss a state that is lower only once they have moved. For the states that count it found none more than 0.03 eV lower.", "Its levels in HSE06 aren't settled, since not every run finished soundly.", "Counting from the valence-band top, the study from r²SCAN's energies, in HSE06's gap of 3.85 eV on r²SCAN's structure, has (+3/+2) at 3.35 eV; (+2/−3) at 3.41 eV; (−3/−5) at 3.65 eV. That study's energy at a charge of +2 isn't plain r²SCAN's, whose self-interaction tends to spread a carrier. The trapped electron's energy is taken from its orbital, as calculated in the same structure without that carrier.", "These further numbers aren't settled. Another state at a charge of +1 isn't counted, since a rearrangement reached the far half of the cell before the hybrid's own relaxation. A state at a charge of −2 isn't counted, since in the hybrid even the atoms far from the defect moved a long way. If they are counted, then by HSE06's own states, at +3, +2, +1, 0, −1, −2, −3, −4 and −5, (+3/+1) lies 0.64 eV below the conduction-band bottom, (+1/−5) lies 0.36 eV below the conduction-band bottom, the metastable (+3/+2) lies 0.18 eV below the conduction-band bottom and the uncounted state at a charge of −2 misses being stable by 0.13 eV."], "on DD-RSH-CAM": ["The defect's levels aren't settled, since at a charge of +1 a rearrangement reached the far half of the cell. Started from the same rearrangement, the perfect supercell gains nothing that matters in PBEsol, so the rearrangement is the defect's own, and reaches too far for this cell. The study goes on without counting those runs of the defect, so none of the numbers below is settled.", "Our DFT code then relaxed the perfect cell and eleven of the defect's structures in DD-RSH-CAM, on the same lattice. The perfect cell's atoms moved by up to 0.17 Å, which gained 0.35 eV, and the defect's structures were given the same moves beforehand. The valence-band top and the gap of 4.42 eV are DD-RSH-CAM's by our DFT code for the crystal's own cell, whose atoms were relaxed likewise, but on a k-mesh and with its symmetry kept. That widened the gap by 0.08 eV. DD-RSH-CAM's share of exact exchange falls from 100% at short range to 18% at long range, which is the inverse of the crystal's electronic permittivity, and is half way between at 0.4 Å. Where a band edge is made of d levels whose shell isn't full, DD-RSH-CAM's gap can be far too wide: by 1 to 3 eV in the monoxides from MnO to NiO (Liu et al., 2020, J. Phys.: Condens. Matter 32, 015502). In our tests it is 0.7 eV too wide in TiO₂, whose shell is empty, and in LiCoO₂, whose cobalt has no moment, it is 6.5 eV where HSE06 gives 4.2.", "At each structure's end our DFT code searched for a lower electronic state, with the net spin free. The atoms were held in that search, so it can miss a state that is lower only once they have moved. For the states that count it found none more than 0.03 eV lower.", "Its levels in DD-RSH-CAM aren't settled, since not every run finished soundly.", "Counting from the valence-band top, the study from r²SCAN's energies, in HSE06's gap of 3.9 eV, has (+3/+2) at 3.35 eV; (+2/−3) at 3.41 eV; (−3/−5) at 3.65 eV. That puts (+3/+2) 0.50 eV, (+2/−3) 0.45 eV and (−3/−5) 0.21 eV below HSE06's conduction-band bottom. That study's energy at a charge of +2 isn't plain r²SCAN's, whose self-interaction tends to spread a carrier. The trapped electron's energy is taken from its orbital, as calculated in the same structure without that carrier.", "These further numbers aren't settled. Another state at a charge of +1 isn't counted, since a rearrangement reached the far half of the cell before the hybrid's own relaxation. States at a charge of −2, −4 and −5 aren't counted, since in the hybrid even the atoms far from the defect moved a long way. If they are counted, then by DD-RSH-CAM's own states, at +3, +2, +1, 0, −1, −2, −3, −4 and −5, (+3/+1) lies 0.73 eV below the conduction-band bottom, (+1/−3) lies 0.58 eV below the conduction-band bottom, (−3/−5) lies 0.41 eV below the conduction-band bottom, the metastable (+3/+2) lies 0.39 eV below the conduction-band bottom, the uncounted state at a charge of −2 misses being stable by 0.29 eV and the uncounted state at a charge of −4 misses being stable by 0.26 eV."]}, "run_times": ["HSE06 single point, with a search for lower states, in our DFT code (80 atoms): 677 s on 8 vCPUs (AMD EPYC).", "HSE06 relaxation, with a search for lower states, in our DFT code, 12 runs (80 to 81 atoms): 564 to 3,819 s each on 8 vCPUs (AMD EPYC, Intel Xeon).", "HSE06 band edges of the host in our DFT code (40 atoms): 43 s on 16 vCPUs (AMD EPYC).", "HSE06 relaxation of the host's own cell in our DFT code (40 atoms): 519 s on 8 vCPUs (Intel Xeon).", "HSE06 band edges of the host in our DFT code (40 atoms): 272 s on 8 vCPUs (Intel Xeon).", "DD-RSH-CAM single point, with a search for lower states, in our DFT code (80 atoms): 1,486 s on 8 vCPUs (Intel Xeon).", "DD-RSH-CAM relaxation, with a search for lower states, in our DFT code, 12 runs (80 to 81 atoms): 2,348 to 17,987 s each on 8 vCPUs (AMD EPYC, Intel Xeon).", "DD-RSH-CAM band edges of the host in our DFT code (40 atoms): 105 s on 16 vCPUs (AMD EPYC).", "DD-RSH-CAM relaxation of the host's own cell in our DFT code (40 atoms): 431 s on 8 vCPUs (AMD EPYC).", "DD-RSH-CAM band edges of the host in our DFT code (40 atoms): 444 s on 8 vCPUs (Intel Xeon)."]}